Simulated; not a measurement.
{"formula": "Y8Sn3SbTe4", "space_group": "R-3m", "property": "orbital make-up of the electronic states", "method": {"name": "r²SCAN+rVV10, with Löwdin's projections of the states", "program": "our DFT code", "known_error": "In our tests on 61 crystals, our DFT code and VASP agreed within 0.05 eV on a centre and 1 point on a share nine times in ten, but another choice of orbitals often changes a share by 10 to 60% of itself, and typically moves a centre by 0.1 eV, or by 0.3 for an early metal's d and 0.7 for a metal's p."}, "notes": ["Our DFT code projects the states on free atoms' orbitals, made orthogonal by Löwdin's method, and our own script averages over energy, so counts and shares are approximate.", "A shell's centre is the mean energy of the middle 80% of its filled states, over all its element's atoms, and its marks are the means around their 10% and 90% points. Its count includes its share of the bonds, so a formally empty shell has one too.", "Energies are from the Fermi level, and states are counted down to −17 eV. A shell may have gaps between its marks, so its centre is a mean and needn't be a level. Weight in a distant band can pull a mark far out, and the centre too.", "Densities of states are of both spins, and are converged to about 5%, except beside narrow peaks and in dips. Those at the Fermi level are averaged over about 0.1 eV, so beside a steep edge they take in its tail.", "The rest of the states lies in shells that aren't named, such as most elements' outer s, or in no orbital, as between the atoms. Most metals' empty p shells aren't projected on, so their neighbours' counts and shares take in part of that weight.", "The d shell of Y is wide enough to take in part of the neighbours' states, so its weight in the filled states and at the Fermi level can be too high.", "These states are calculated without spin–orbit coupling, which would split Sb 5p, Sn 5p and Te 5p."], "values": {"filled_shells": {"Y 4d": {"electrons_per_atom": 2.0, "centre_eV": -2.74, "lower_mark_eV": null, "upper_mark_eV": -0.8}, "Sn 5s": {"electrons_per_atom": 1.4, "centre_eV": -7.34, "lower_mark_eV": -7.7, "upper_mark_eV": -6.1}, "Sn 5p": {"electrons_per_atom": 3.3, "centre_eV": -1.68, "lower_mark_eV": -3.4, "upper_mark_eV": -0.9}, "Sb 5s": {"electrons_per_atom": 1.5, "centre_eV": -9.73, "lower_mark_eV": -9.8, "upper_mark_eV": -8.9}, "Sb 5p": {"electrons_per_atom": 3.9, "centre_eV": -2.76, "lower_mark_eV": -4.1, "upper_mark_eV": -1.7}, "Te 5s": {"electrons_per_atom": 1.7, "centre_eV": -12.33, "lower_mark_eV": -12.6, "upper_mark_eV": -11.9}, "Te 5p": {"electrons_per_atom": 4.6, "centre_eV": -4.0, "lower_mark_eV": -5.0, "upper_mark_eV": -2.7}}, "states_at_the_fermi_level_per_eV_per_atom": 0.19, "mean_states_per_eV_per_atom_in_ranges_from_the_fermi_level": {"−1.5 to 0 eV": 0.44, "−0.3 to 0 eV": 0.16, "0 to 0.3 eV": 0.22, "0 to 1.5 eV": 0.46}, "shares_at_the_fermi_level_percent": {"Y 4d": 75, "Sn 5p": 11, "Te 5p": 6, "Sb 5p": 2, "the rest": 5}, "states_at_the_fermi_level_per_eV_per_atom_of_its_element": {"Y 4d": 0.28, "Sn 5s": 0.001, "Sn 5p": 0.11, "Sb 5s": 0.001, "Sb 5p": 0.051, "Te 5s": 0.001, "Te 5p": 0.047}}, "structure": {"cell": {"a": 8.756, "c": 21.499}, "sites": [["Y", "6c", 0, 0, 0.2452], ["Y", "18h", 0.1651, 0.8349, 0.0883], ["Sn", "9d", 0.5, 0, 0.5], ["Sb", "3b", 0, 0, 0.5], ["Te", "3a", 0, 0, 0], ["Te", "9e", 0.5, 0, 0]], "relaxed_in": "r²SCAN+rVV10", "starting_structure": "a calculated one from the Alexandria database"}, "ground_state": {"method": "r²SCAN+rVV10", "program": "our DFT code", "energy_above_hull_meV_per_atom": 0, "magnetic_order": "none"}, "notes_on_the_results": {"notes": ["Part of Y 4d lies far down, among the s bands, which pull its lower mark down to −7.5 eV, so that isn't given as a value.", "Within 1.5 eV of the Fermi level the density of states, per eV and atom and averaged over about 0.1 eV, is highest (1.04) at −1.45 eV. It stays above half of that from −1.98 to −1.07 eV, which reaches beyond those 1.5 eV. Within 1.5 eV of the Fermi level it is lowest (0.10) at −0.40 eV."]}, "run_times": {"this_property": ["Our DFT code, r²SCAN+rVV10 single point with density of states (16 atoms, 5×5×5 k-mesh, 9×9×9 k-mesh for the density of states): 39 s on 16 vCPUs (AMD EPYC)."]}}